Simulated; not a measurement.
{"defect": "interstitial Ga", "place": "1.3 Å into the amorphous InGa₃Zn₂O₈ from interface 1, amorphous InGa₃Zn₂O₈ under amorphous Al₂O₃", "stack": "amorphous Al₂O₃ on amorphous InGa₃Zn₂O₈", "series": ["interstitial Ga in a stack of amorphous Al₂O₃ on amorphous InGa₃Zn₂O₈, by its depth at interface 1, amorphous InGa₃Zn₂O₈ under amorphous Al₂O₃"], "model": "The clean cell has 270 atoms and is 11.0 × 11.0 Å in the plane. It repeats 14 Å of amorphous InGa₃Zn₂O₈ and 11 Å of amorphous Al₂O₃, with no vacuum. The periodic stack has 14 Å of amorphous InGa₃Zn₂O₈ and 11 Å of amorphous Al₂O₃, with two abrupt interfaces and no hydrogen. Both glasses were melted and quenched together, with walls to keep their cations from mixing, on the learned potential NEP89, and then annealed on the learned potential PET-MAD, while a restraint kept the layers from polarising along the normal. This one was chosen from 8 that r²SCAN relaxed, by their energies, gaps, built-in fields and odd coordinations. It was quenched as InGaZnO₄, and Ga then replaced half of the In, evenly in depth and on the sites with fewer neighbours. r²SCAN aged it by keeping whichever of 1022 local disturbances lowered it, and relaxed its atoms and its period at a fixed area. The glass rearranged on that replacement, with atoms moving by up to 2.2 Å, so a site may have other neighbours than in the InGaZnO₄ stack. It is one model of many possible local structures.", "method": "Plane-wave PAW DFT in our DFT code, with waves that fade out about a cutoff of 510 eV and end at 561, the one k-point (¼, ¼, ¼) and 0.01 eV of Gaussian smearing. The meta-GGA r²SCAN and the screened hybrid HSE06 each relaxed all the atoms, at a fixed lattice. The learned potential PET-MAD, which knows no charge, relaxed 78 starts near this site and proposed 32 forms. Rough neutral single points, and then the relaxed states' orbitals, suggested which charges could be stable with the Fermi level between about 0.0 and 4.5 eV on HSE06's scale below. No charge past ±4 was tried, nor past ±2 in a cell that differs from the clean one only by an O atom or an added H. r²SCAN relaxed the likeliest forms, and some that were built by rule, with the charge +3, +2, +1 or 0. In each charge that it held, it also relaxed any new form among the lowest two that another learned potential found from those forms and 32 or more distortions. That search had two rounds, whose starts and forms are counted together, repeats included. The second had more and other distortions, and handed up to twice as many forms to r²SCAN. HSE06 relaxed the lowest of them and further starts, with the charge +3, +2 or +1. Each charge's lowest state was then solved again, in every functional, with a free spin and a search for lower electronic states. A charge counts only if it stays at the defect. Its periodic images are removed by this study's own solution of Komsa and Pasquarello's model, with a Gaussian charge and a fitted dipole between layers of calculated permittivity, lined up at the far atoms. As a check, HSE06 relaxed each state again in a cell of twice the area, without that search. A layer's band edges are calculated apart, in the same functional on a k-mesh, and lined up by the potential at its inner atoms. They are the bulk material's, and lack a thin layer's confinement, though a monolayer's are those of the lone sheet. A crystal's have r²SCAN's shift from spin–orbit coupling, which nothing else has, and a glass's lie in the tails of its bands. No energy has vibrations or temperature.", "known_errors": "Against 10 measured levels of dangling bonds at Si and SiC under SiO₂, HSE06 was 0.58 eV off on average (28% of the gap). That failed our check, as it did no better between like cases than predicting no change. On Si its +1/0 levels were on average 0.31 eV too low (28%), and its 0/−1 levels 0.13 eV too high (12%). On SiC those of a C adatom over a second-layer C, which may not be the measured centre, were 2.01 eV too high (62%). Against 46 measured levels of main-group defects in bulk crystals, placed in the middle of such stacks' channels, HSE06 gave a value for 43, and was 0.13 eV off on average (7% of the gap). That missed our marks, but beat predicting no change between like cases. Against 24 measured levels of transition metals placed likewise, HSE06 was 0.18 eV off on average (13% of the gap). That passed our check. Against 9 measured levels in insulators, which are less surely assigned, HSE06 gave a value for 7, and was 0.54 eV off on average (8% of the insulator's calculated gap), mostly too low. That missed our marks, but beat predicting no change between like cases. Against 36 measured valence offsets at insulators, HSE06 was 0.73 eV off on average (36% of their size), mostly too low. That missed our marks, but beat predicting no change between like cases. HSE06's isotropic hyperfine couplings were a median of 22% from 9 measured ones. That missed our marks, but beat predicting no change between like cases. A 4×4 k-mesh moved r²SCAN's formation energies of seven defects by up to 0.03 eV (about 1%) in a stack on Si that is 12 Å wide, and a Si vacancy's by 0.18 eV (about 5%) in one of 11 Å. The search for forms had one round unless the method says two, and it can miss a lower one, above all in a glass. After one round, a harder search put some charge over 0.1 eV lower in r²SCAN in 18 of 70 random defects, by 0.55 eV on average (19% of those formation energies) and up to 1.3. After two, a third round did so in 8 of 50 others, by 0.47 eV on average (23% of those formation energies) and up to 1.0. A state with fewer than two unpaired electrons had our DFT code's light search for lower electronic states, and its standard one lowered none of 180 such states. In 139 defects, VASP's r²SCAN levels on the same structures differed by 0.02 eV on average (0.8% of the first layer's HSE06 gap).", "notes": ["In HSE06 these atoms have left their sites in the clean stack, by up to 2.1 Å: in charge +3, +2 and +1, In31. The energies and levels of such a charge include that rearrangement.", "In HSE06's charge +3, +2 and +1 the stack has rebonded well beyond the defect, and an atom over 5 Å away has moved by over 1 Å. Its energy and levels include that rearrangement.", "In HSE06's charge +3, +2 and +1 the added atom has displaced one of the stack's own, which leaves Ga25 as the interstitial. ", "In HSE06's charge +3, +2 and +1 the atoms that have moved or rebonded reach nearly or right across the cell, so that form may need its own periodic images. ", "In HSE06 the far atoms' potential fits the model of charge +3, +2 and +1 poorly, so its correction is less sure.", "The defect may have further levels in its own layer's wider gap, since a charge whose orbital lies in the bands of amorphous InGa₃Zn₂O₈ can't be kept on it here.", "In HSE06 the valence band of amorphous Al₂O₃ reaches into the gap of amorphous InGa₃Zn₂O₈, to 0.28 eV, so a level or a Fermi level under that lies in that band.", "At a level outside the gap of amorphous InGa₃Zn₂O₈, one of the two charges would in time give its carrier to those bands. It stays at the defect here, since this thin cell's gap is wider or its own atoms hold it."], "conventions": "Edges, levels and orbitals count from each functional's own valence edge of amorphous InGa₃Zn₂O₈, where that layer comes nearest to the defect. A formation energy has the Fermi level there, and exchanges atoms with α-Ga. A solid element has its r²SCAN structure, a dense k-mesh, and no spin unless it's Cr, Mn, Fe, Co or Ni. A hybrid's energy for a metal is a doubtful zero, as the program often warned there of an unstable state, and its search lowered Co and Ni by 0.1 to 0.3 eV an atom. Atoms keep their numbers in the clean stack. The near atoms' places count from the defect's centre, with z across the layers. Each is at its periodic image nearest that, so a bond may cross the cell's edge. An IAO charge is an atom's charge in our DFT code's intrinsic atomic orbitals. A distortion includes any shift of whole layers against each other, which so small a cell can exaggerate.", "band_edges_eV": {"HSE06": {"amorphous InGa₃Zn₂O₈": {"valence": 0.0, "conduction": 2.86}, "amorphous Al₂O₃": {"valence": 0.28, "conduction": 5.72}}, "HISS": {"amorphous InGa₃Zn₂O₈": {"valence": 0.0, "conduction": 3.81}, "amorphous Al₂O₃": {"valence": 0.22, "conduction": 6.72}}, "TASK": {"amorphous InGa₃Zn₂O₈": {"valence": 0.0, "conduction": 2.71}, "amorphous Al₂O₃": {"valence": 0.17, "conduction": 6.29}}, "r²SCAN": {"amorphous InGa₃Zn₂O₈": {"valence": 0.0, "conduction": 1.71}, "amorphous Al₂O₃": {"valence": 0.21, "conduction": 4.59}}}, "lowest held charges as the Fermi level rises through the gap of amorphous InGa₃Zn₂O₈": {"HSE06": ["+3"], "TASK": ["+3", "+1"], "r²SCAN": ["+3"]}, "charge_transition_levels": [{"charges": "+3/+2", "against amorphous InGa₃Zn₂O₈": {"over the conduction edge": ["HSE06", "HISS", "TASK", "r²SCAN"]}, "in_HSE06": {"both_charges_can_be_the_lowest": false, "mass_weighted_distortion_angstrom_root_u": 17.1, "note": "The two charges differ in their bonds, so the distortion and any relaxation energy include that rebonding, which may have a barrier.", "from the edges of amorphous InGa₃Zn₂O₈, eV": {"under_conduction": -1.7}, "from the edges of amorphous Al₂O₃, eV": {"over_valence": 4.29, "under_conduction": 1.15}, "at the fixed atoms of charge +2": {"vertical_level_eV": 1.07, "relaxation_energy_eV": 3.49}}}, {"charges": "+3/+1", "eV": {"r²SCAN": 2.49}, "against amorphous InGa₃Zn₂O₈": {"over the conduction edge": ["HSE06", "HISS", "r²SCAN"], "in the gap": ["TASK"]}, "in_HSE06": {"both_charges_can_be_the_lowest": true, "mass_weighted_distortion_angstrom_root_u": 25.6, "note": "The two charges differ in their bonds, so the distortion and any relaxation energy include that rebonding, which may have a barrier.", "from the edges of amorphous InGa₃Zn₂O₈, eV": {"under_conduction": -0.59}, "from the edges of amorphous Al₂O₃, eV": {"over_valence": 3.17, "under_conduction": 2.27}}}, {"charges": "+2/+1", "eV": {"HSE06": 2.34, "HISS": 2.83, "TASK": 1.45, "r²SCAN": 1.42}, "against amorphous InGa₃Zn₂O₈": {"in the gap": ["HSE06", "HISS", "TASK", "r²SCAN"]}, "in_HSE06": {"both_charges_can_be_the_lowest": false, "mass_weighted_distortion_angstrom_root_u": 15.1, "note": "The two charges differ in their bonds, so the distortion and any relaxation energy include that rebonding, which may have a barrier.", "note_on_the_distortion": "Its largest move is O135's, about 12 Å from the defect, and may be a rearrangement of the stack's own. The atoms within 5 Å of the defect give 5.0 Å√u.", "from the edges of amorphous InGa₃Zn₂O₈, eV": {"over_valence": 2.34, "under_conduction": 0.52}, "from the edges of amorphous Al₂O₃, eV": {"over_valence": 2.06, "under_conduction": 3.38}, "at the fixed atoms of charge +1": {"vertical_level_eV": 0.42, "relaxation_energy_eV": 1.92}}}], "U = E(q+1) + E(q−1) − 2E(q), in eV, by q": {"+2": {"HISS": -2.39, "TASK": -2.24}}, "charge_states": [{"charge": "+3", "formation_energy_eV": {"HSE06": -9.64, "HISS": -11.77, "r²SCAN": -6.81}, "in_HSE06": {"net_spin_moment_mu_B": 0, "atoms": [{"atom": "Ga271", "bonds_angstrom": {"O122": 1.808, "O225": 1.835, "O106": 1.871, "O229": 1.88}, "bond_angles_degrees": [96.8, 105.0, 106.3, 109.3, 115.0, 122.6], "iao_charge": 1.17}, {"atom": "Ga3", "bonds_angstrom": {"O266": 1.796, "O138": 1.812, "O268": 1.818, "O226": 2.003}, "bond_angles_degrees": [81.0, 94.4, 107.3, 107.4, 129.7, 135.0], "iao_charge": 1.08, "iao_charge_in_the_clean_stack": 1.11}, {"atom": "O246", "bonds_angstrom": {"Ga18": 1.809, "Zn47": 1.947, "In40": 2.332}, "bond_angles_degrees": [88.7, 114.2, 155.1], "iao_charge": -0.97, "iao_charge_in_the_clean_stack": -0.91}, {"atom": "Ga6", "bonds_angstrom": {"O266": 1.813, "O85": 1.848, "O224": 1.885, "O75": 1.898}, "bond_angles_degrees": [87.5, 90.5, 105.0, 120.1, 120.4, 130.4], "iao_charge": 1.12, "iao_charge_in_the_clean_stack": 1.05}, {"atom": "O258", "bonds_angstrom": {"Zn50": 1.932, "Zn41": 1.933, "In23": 2.027}, "bond_angles_degrees": [102.7, 104.7, 128.0], "iao_charge": -1.13, "iao_charge_in_the_clean_stack": -1.04}, {"atom": "Ga25", "bonds_angstrom": {"O70": 1.831, "O130": 1.842, "O106": 1.845, "O117": 1.857}, "bond_angles_degrees": [104.1, 105.3, 106.0, 106.4, 112.4, 121.6], "iao_charge": 1.11, "iao_charge_in_the_clean_stack": 1.15}, {"atom": "O122", "bonds_angstrom": {"Al183": 1.779, "Al178": 1.806, "Ga271": 1.808}, "bond_angles_degrees": [94.2, 113.9, 126.1], "iao_charge": -0.86, "iao_charge_in_the_clean_stack": -0.87}, {"atom": "O225", "bonds_angstrom": {"Al146": 1.765, "Ga271": 1.835, "Ga7": 1.95}, "bond_angles_degrees": [112.8, 117.9, 127.2], "iao_charge": -0.81, "iao_charge_in_the_clean_stack": -0.8}], "new_bonds_angstrom": {"Ga3–O226": 2.0, "Ga7–O117": 1.97, "Ga11–O264": 1.99, "Ga24–O110": 2.22, "Ga25–O70": 1.83, "Ga25–O130": 1.84, "Ga29–O261": 2.11, "In31–O75": 2.17, "In31–O90": 2.12, "Ga39–O72": 2.18, "In40–O246": 2.33, "Zn56–O224": 1.94, "Zn56–O241": 2.08, "O97–Al187": 1.96, "O106–Ga271": 1.87, "O122–Ga271": 1.81, "Al150–O236": 1.87, "Al178–O199": 1.95, "O225–Ga271": 1.83, "O229–Ga271": 1.88}, "broken_bonds_angstrom": {"Ga3–O246": 2.95, "Ga6–O258": 3.04, "Ga25–O122": 4.65, "Ga25–O225": 3.46, "Ga25–O229": 4.22, "In31–O70": 3.72, "In31–O106": 4.25, "In31–O117": 4.77, "In33–O224": 3.66, "In40–O130": 3.31, "Zn46–O77": 2.51, "Zn56–O90": 3.1, "Zn56–O206": 3.11, "O106–Al179": 3.12, "Al146–O213": 2.73, "Al150–O199": 2.91, "Al153–O226": 3.25, "Al172–O240": 2.75, "Al180–O260": 2.87, "Al187–O249": 2.45}, "largest_move_of_a_host_atom_angstrom": {"within 5 Å": 2.63, "beyond": 2.16}, "included_correction_for_periodic_images_eV": 0.27, "near_atoms_angstrom": {"Ga271": [-0.23, 0.0, 0.15], "O225": [0.5, -1.6, -0.37], "O229": [0.89, 1.09, 1.2], "O106": [-1.18, 0.66, -1.32], "O122": [-1.4, -0.43, 1.46], "O117": [1.24, -0.48, -2.62], "Ga25": [-0.17, 0.71, -2.87], "O204": [2.38, 1.68, -0.9], "Al146": [0.75, -2.83, 0.86], "O134": [-0.2, 3.13, -0.33], "Al172": [2.63, 1.56, 0.95], "Ga7": [0.62, -2.3, -2.19], "Al183": [-1.39, 0.7, 2.84], "Al171": [0.29, 2.87, 1.52], "O264": [-3.07, -1.07, -0.45], "Ga8": [2.79, 0.26, -1.92], "Al178": [-3.2, -0.45, 1.32], "O130": [0.59, 2.38, -2.85], "O70": [-1.1, 0.09, -4.32], "O138": [-3.43, -3.54, -2.46], "Zn47": [-5.07, 3.42, -1.26], "Ga18": [4.54, 2.33, -3.87], "O246": [4.67, 3.71, -2.71], "O268": [4.77, -4.16, -1.9], "In40": [2.81, 4.68, -3.74], "O75": [-2.17, 3.32, -5.32], "Ga3": [-4.65, -4.88, -2.45], "O226": [-4.71, 5.38, -0.59], "O85": [-5.03, 2.58, -5.04], "Ga6": [-3.91, 4.04, -5.13], "O266": [-4.18, 5.48, -4.06], "O224": [-3.5, 5.19, -6.57], "Zn41": [4.2, -4.9, -6.44], "O258": [4.88, 4.44, -7.18], "In23": [3.93, 3.16, -8.44], "Zn50": [4.96, -8.19]}}, "higher_forms_without_the_electronic_search": {"r²SCAN": [{"eV_higher": 1.82, "net_spin_moment_mu_B": 0, "new_bonds_angstrom": {"Ga25–O70": 1.8, "Ga25–O264": 1.98, "In36–O64": 2.48, "Ga39–O117": 1.99, "O97–Al187": 1.97, "O98–Al182": 2.19, "O111–Al186": 1.8, "O122–Ga271": 1.97, "O133–Ga271": 1.94, "Al188–O229": 1.97, "O204–Ga271": 2.02, "O225–Ga271": 1.91, "O229–Ga271": 1.94}, "broken_bonds_angstrom": {"Ga25–O117": 2.37, "Ga25–O122": 3.36, "Ga25–O229": 4.89, "In31–O70": 3.39, "In36–O70": 3.59, "Zn53–O253": 2.58, "O82–Al171": 2.7, "O106–Al179": 2.62, "Al146–O225": 3.24, "Al172–O240": 2.42, "Al186–O213": 2.86, "Al187–O249": 2.47}}, {"eV_higher": 1.86, "net_spin_moment_mu_B": 0, "new_bonds_angstrom": {"Ga3–O103": 2.27, "Ga25–O70": 1.81, "Ga25–O264": 2.06, "In36–O64": 2.46, "Ga39–O117": 2.04, "O97–Al187": 1.98, "O98–Al182": 2.19, "O111–Al186": 1.8, "O122–Ga271": 1.88, "O133–Ga271": 1.9, "Al188–O229": 2.18, "O225–Ga271": 1.87, "O229–Ga271": 1.85}, "broken_bonds_angstrom": {"Ga25–O122": 3.41, "Ga25–O229": 4.62, "In31–O70": 3.37, "In36–O70": 3.57, "O106–Al179": 2.39, "O133–Al186": 3.4, "Al146–O225": 3.34, "Al186–O213": 2.85, "Al187–O249": 2.44}}, {"eV_higher": 2.09, "net_spin_moment_mu_B": 0, "new_bonds_angstrom": {"Ga25–O70": 1.82, "Ga25–O264": 1.93, "Ga29–O261": 2.28, "In31–O75": 2.27, "In36–O64": 2.4, "Ga39–O72": 2.09, "Zn56–O224": 2.16, "Zn56–O241": 2.15, "O117–Ga271": 1.92, "O122–Ga271": 1.89, "O225–Ga271": 1.85, "O229–Ga271": 1.84}, "broken_bonds_angstrom": {"Ga25–O122": 3.37, "Ga25–O225": 3.13, "Ga25–O229": 4.57, "In31–O70": 3.11, "In31–O117": 3.54, "In33–O224": 2.87, "In36–O70": 3.36, "In40–O130": 2.73, "Zn46–O77": 2.5, "Zn56–O206": 2.86, "O82–Al149": 2.7, "O106–Al179": 2.46}}, {"eV_higher": 2.46, "net_spin_moment_mu_B": 0, "new_bonds_angstrom": {"Ga25–O70": 1.95, "Ga25–O264": 2.06, "In36–O64": 2.39, "O98–Al182": 2.11, "O106–Ga271": 2.05, "O122–Ga271": 2.03, "O134–Ga271": 1.96, "O139–Al141": 2.26, "Al171–O239": 2.03, "O205–Ga271": 1.93, "O229–Ga271": 1.88}, "broken_bonds_angstrom": {"Ga25–O122": 3.09, "Ga25–O229": 4.52, "In31–O106": 2.67, "In36–O70": 3.4, "O82–Al149": 2.49, "O106–Al179": 2.83, "O134–Al171": 3.04, "Al146–O213": 2.95, "Al156–O210": 2.61, "Al171–O205": 3.11, "Al176–O228": 2.99}}, {"eV_higher": 2.77, "net_spin_moment_mu_B": 0, "new_bonds_angstrom": {"Ga3–O103": 2.29, "Ga25–O70": 1.86, "Ga25–O264": 2.06, "In36–O64": 2.42, "Ga39–O117": 2.27, "O73–Al151": 2.28, "O97–Al187": 2.15, "O98–Al182": 2.15, "O111–Al186": 1.87, "O122–Ga271": 1.91, "O133–Ga271": 1.82, "O139–Al141": 2.06, "Al157–O230": 2.16, "Al188–O229": 2.14, "O220–Ga271": 1.95, "O229–Ga271": 1.79}, "broken_bonds_angstrom": {"Ga25–O122": 3.32, "Ga25–O229": 4.73, "In31–O70": 3.12, "In36–O70": 3.57, "O82–Al171": 2.55, "O133–Al186": 3.1, "Al146–O213": 3.49, "Al176–O228": 2.72, "Al180–O230": 2.55}}, {"eV_higher": 3.27, "net_spin_moment_mu_B": 0, "new_bonds_angstrom": {"O82–Al176": 2.08, "O97–Al187": 2.08, "O98–Al182": 2.14, "O111–Al186": 1.81, "O133–Ga271": 1.82, "O139–Al141": 2.17, "Al157–O230": 2.12, "O200–Ga271": 1.93, "O220–Ga271": 1.86, "O229–Ga271": 1.82}, "broken_bonds_angstrom": {"Ga25–O229": 3.27, "O82–Al149": 2.89, "O82–Al171": 2.51, "O133–Al186": 3.09, "Al146–O213": 3.32, "Al176–O228": 2.68, "Al180–O230": 2.63, "Al188–O220": 2.82}}]}}, {"charge": "+2", "formation_energy_eV": {"HSE06": -5.07, "HISS": -6.56, "r²SCAN": -3.26}, "in_HSE06": {"net_spin_moment_mu_B": 1, "atoms": [{"atom": "Ga271", "bonds_angstrom": {"O122": 1.857, "O225": 1.869, "O229": 1.915, "Ga25": 2.851}, "bond_angles_degrees": [90.0, 98.1, 99.7, 122.2, 122.2, 124.3], "iao_charge": 0.9}, {"atom": "Ga3", "bonds_angstrom": {"O266": 1.799, "O268": 1.826, "O138": 1.833, "O226": 1.933}, "bond_angles_degrees": [81.8, 91.3, 105.9, 115.6, 124.6, 136.8], "iao_charge": 1.08, "iao_charge_in_the_clean_stack": 1.11}, {"atom": "O246", "bonds_angstrom": {"Ga18": 1.815, "Zn47": 1.892, "In40": 2.242}, "bond_angles_degrees": [91.9, 117.4, 149.4], "iao_charge": -0.97, "iao_charge_in_the_clean_stack": -0.91}, {"atom": "Ga6", "bonds_angstrom": {"O266": 1.836, "O85": 1.845, "O224": 1.878, "O75": 1.891}, "bond_angles_degrees": [87.9, 90.4, 106.4, 112.1, 121.7, 138.9], "iao_charge": 1.12, "iao_charge_in_the_clean_stack": 1.05}, {"atom": "O258", "bonds_angstrom": {"Zn41": 1.943, "Zn50": 1.944, "In23": 2.03}, "bond_angles_degrees": [105.0, 106.1, 125.5], "iao_charge": -1.12, "iao_charge_in_the_clean_stack": -1.04}, {"atom": "Ga24", "bonds_angstrom": {"O231": 1.882, "O263": 1.886, "O195": 1.915, "O110": 1.989, "O91": 2.1}, "iao_charge": 1.1, "iao_charge_in_the_clean_stack": 1.06}, {"atom": "O132", "bonds_angstrom": {"Ga10": 1.824, "Zn41": 1.938, "In38": 2.051}, "bond_angles_degrees": [105.3, 121.2, 127.2], "iao_charge": -0.96, "iao_charge_in_the_clean_stack": -0.92}, {"atom": "Ga25", "bonds_angstrom": {"O106": 1.84, "O70": 1.857, "O130": 1.892, "O117": 1.91, "Ga271": 2.851}, "iao_charge": 1.0, "iao_charge_in_the_clean_stack": 1.15}], "new_bonds_angstrom": {"Ga3–O226": 1.93, "Ga7–O117": 1.95, "Ga24–O110": 1.99, "Ga25–O70": 1.86, "Ga25–O130": 1.89, "Ga25–Ga271": 2.85, "Ga29–O104": 1.98, "Ga29–O261": 2.07, "In31–O75": 2.18, "In31–O90": 2.15, "In36–O64": 2.37, "In40–O246": 2.24, "Zn46–O136": 2.27, "Zn56–O224": 1.91, "Zn56–O241": 2.03, "Zn60–O81": 2.06, "O97–Al187": 1.99, "O122–Ga271": 1.86, "Al150–O236": 2.11, "Al168–O250": 2.21, "O225–Ga271": 1.87, "O229–Ga271": 1.91}, "broken_bonds_angstrom": {"Ga3–O246": 3.09, "Ga6–O258": 2.87, "Ga24–O132": 3.16, "Ga25–O122": 4.19, "Ga25–O225": 3.41, "Ga25–O229": 4.2, "Ga29–O64": 2.33, "In31–O70": 3.6, "In31–O106": 3.36, "In31–O117": 4.64, "In33–O224": 3.82, "In36–O70": 3.12, "In38–O110": 3.3, "In40–O130": 3.07, "Zn46–O77": 2.56, "Zn56–O90": 3.04, "Zn56–O206": 3.37, "Al146–O213": 2.51, "Al153–O226": 3.17, "Al172–O240": 2.44, "Al180–O260": 2.79, "Al187–O249": 2.37}, "largest_move_of_a_host_atom_angstrom": {"within 5 Å": 2.36, "beyond": 1.96}, "hirshfeld_spins": {"Ga271": 0.38, "Ga25": 0.13, "O106": 0.09, "O117": 0.07}, "hyperfine_couplings_MHz": [{"atom": "Ga271", "isotope": "Ga-69", "isotropic": 3082.8, "principal_values": [2998.8, 3000.1, 3249.5]}, {"atom": "Ga25", "isotope": "Ga-69", "isotropic": 243.9, "principal_values": [221.4, 224.9, 285.5]}, {"atom": "O106", "isotope": "O-17", "isotropic": -73.5, "principal_values": [-105.1, -58.1, -57.4]}, {"atom": "O225", "isotope": "O-17", "isotropic": -76.0, "principal_values": [-98.9, -65.0, -64.2]}], "localised_orbitals": [{"eV": 1.68, "spin": "up", "filling": 1.0, "share_on_the_near_atoms": 0.89, "largest_shares": {"Ga271": 0.36, "Ga25": 0.11, "O106": 0.1, "O117": 0.08}}, {"eV": 3.78, "spin": "down", "filling": 0.0, "share_on_the_near_atoms": 0.56, "largest_shares": {"Ga271": 0.23, "Ga25": 0.08, "O106": 0.06, "O117": 0.05}}], "included_correction_for_periodic_images_eV": 0.15, "near_atoms_angstrom": {"Ga271": [0.0, 0.02, 0.18], "O225": [0.47, -1.72, -0.32], "O122": [-1.42, -0.35, 1.32], "O229": [1.06, 1.05, 1.4], "Ga25": [-0.28, 0.73], "O117": [1.16, -0.52], "O106": [-1.7, 1.55, -1.73], "O134": [-0.17, 3.0, -0.22], "O204": [2.44, 1.71, -0.83], "Al146": [0.77, -2.89, 0.98], "O264": [-2.85, -1.16, -0.87], "Al178": [-3.08, -0.64, 0.78], "Al171": [0.31, 2.81, 1.59], "Al183": [-1.45, 0.56, 2.85], "Ga7": [0.66, -2.36, -2.15], "Ga8": [2.67, 0.3, -1.92], "Al172": [2.77, 1.64, 0.99], "O130": [0.7, 2.32, -2.83], "O70": [-1.13, -0.05], "O138": [-3.33, -3.78, -2.64], "O246": [4.39, 3.63, -2.74], "Ga18": [4.42, 2.29, -3.96], "In40": [2.6, 4.57, -3.71], "Zn47": [-5.47, 3.47, -1.24], "O268": [4.87, -4.11, -1.88], "O75": [-2.25, 3.25, -5.48], "O226": [-4.79, 5.34, -0.52], "Ga3": [-4.63, -5.04, -2.34], "In38": [-3.63, -3.98, -5.11], "O85": [-5.12, 2.49, -5.07], "Ga6": [-3.99, 3.95, -5.23], "O266": [-4.34, 5.23, -3.96], "Ga10": [5.29, -1.93, -6.11], "O110": [-2.68, -7.96], "O132": [-5.39, -3.73, -6.15], "Zn41": [4.17, -5.01, -6.33], "O224": [-3.57, 5.28, -6.48], "O263": [-4.79, -1.42, -7.7], "O258": [4.94, 4.42, -7.16], "In23": [3.97, 3.14, -8.4], "Ga24": [-4.3, -2.75, -8.94], "Zn50": [-4.53, 5.08, -8.15], "O91": [4.76, -2.8, -9.75], "O195": [-4.19, -4.57, -9.52], "O231": [-3.86, -2.0, -10.61]}}, "higher_forms_without_the_electronic_search": {"r²SCAN": [{"eV_higher": 1.02, "net_spin_moment_mu_B": 1, "new_bonds_angstrom": {"Ga7–O117": 1.94, "Ga24–O110": 2.25, "Ga25–O70": 1.89, "Ga25–O264": 2.03, "Ga25–Ga271": 2.68, "Ga29–O104": 2.29, "In31–O75": 2.24, "In36–O64": 2.34, "Zn56–O224": 2.15, "Zn56–O241": 2.15, "O122–Ga271": 1.87, "Al188–O229": 2.26, "O225–Ga271": 1.86, "O229–Ga271": 1.87}, "broken_bonds_angstrom": {"Ga25–O122": 3.39, "Ga25–O225": 2.94, "Ga25–O229": 4.33, "In31–O70": 2.79, "In31–O117": 3.73, "In33–O224": 2.96, "In36–O70": 3.27, "In40–O130": 2.98, "Zn56–O206": 2.81, "O82–Al149": 2.59, "Al153–O226": 2.64, "Al180–O260": 2.61}}, {"eV_higher": 1.47, "net_spin_moment_mu_B": 1, "new_bonds_angstrom": {"Ga3–O103": 2.22, "Ga25–O70": 1.85, "Ga25–O264": 2.02, "Ga25–Ga271": 2.85, "In36–O64": 2.4, "Ga39–O117": 2.15, "O97–Al187": 1.98, "O98–Al182": 2.18, "O122–Ga271": 1.94, "O134–Ga271": 2.27, "Al188–O229": 2.11, "O229–Ga271": 1.86}, "broken_bonds_angstrom": {"Ga25–O122": 3.21, "Ga25–O229": 4.67, "In31–O70": 3.25, "In36–O70": 3.67, "Zn46–O77": 2.48, "Al146–O213": 2.93, "Al187–O249": 2.46}}, {"eV_higher": 1.62, "net_spin_moment_mu_B": 1, "new_bonds_angstrom": {"Ga25–Ga271": 2.49, "O98–Al182": 2.16, "O122–Ga271": 2.22, "O134–Ga271": 1.94, "O139–Al141": 2.19, "Al150–O236": 2.18, "Al171–O239": 1.93, "Al188–O229": 2.09, "O205–Ga271": 1.91, "O229–Ga271": 1.85}, "broken_bonds_angstrom": {"Ga25–O229": 3.74, "O82–Al149": 2.68, "O106–Al179": 2.73, "O134–Al171": 3.11, "Al146–O213": 2.81, "Al156–O210": 2.65, "Al165–O222": 2.58, "Al171–O205": 3.16, "Al176–O228": 3.0, "Al180–O230": 2.56}}, {"eV_higher": 2.01, "net_spin_moment_mu_B": 1, "new_bonds_angstrom": {"Ga3–O103": 2.27, "O97–Al187": 1.96, "O111–Al186": 1.85, "O133–Ga271": 1.92, "Al188–O229": 2.07, "O200–Ga271": 2.06, "O220–Ga271": 2.05, "O229–Ga271": 1.93}, "broken_bonds_angstrom": {"Ga25–O229": 3.32, "O82–Al149": 2.55, "O133–Al186": 2.99, "Al146–O213": 3.18, "Al187–O249": 2.47}}, {"net_spin_moment_mu_B": 1, "new_bonds_angstrom": {"Ga25–O264": 2.01, "O97–Al187": 2.0, "O122–Ga271": 1.95, "Al146–Ga271": 2.52, "Al150–O236": 2.12, "Al188–O229": 2.09, "O220–Ga271": 2.03, "O229–Ga271": 1.82}, "broken_bonds_angstrom": {"Ga25–O122": 2.7, "Ga25–O229": 3.98, "Al146–O213": 2.75, "Al187–O249": 2.38}}]}}, {"charge": "+1", "formation_energy_eV": {"HSE06": -2.74, "HISS": -3.73, "r²SCAN": -1.84}, "in_HSE06": {"net_spin_moment_mu_B": 0, "atoms": [{"atom": "Ga271", "bonds_angstrom": {"O122": 1.898, "O225": 1.9, "O229": 1.982, "Ga25": 2.434}, "bond_angles_degrees": [92.2, 95.6, 100.8, 117.3, 124.5, 125.6], "iao_charge": 0.77}, {"atom": "Ga3", "bonds_angstrom": {"O266": 1.793, "O138": 1.822, "O268": 1.837, "O226": 1.921}, "bond_angles_degrees": [81.6, 93.0, 106.1, 115.5, 119.7, 139.1], "iao_charge": 1.08, "iao_charge_in_the_clean_stack": 1.11}, {"atom": "O246", "bonds_angstrom": {"Ga18": 1.823, "Zn47": 1.877, "In40": 2.251}, "bond_angles_degrees": [91.8, 118.6, 147.6], "iao_charge": -0.97, "iao_charge_in_the_clean_stack": -0.91}, {"atom": "Ga6", "bonds_angstrom": {"O266": 1.838, "O85": 1.841, "O224": 1.875, "O75": 1.888}, "bond_angles_degrees": [87.9, 89.9, 105.6, 113.2, 119.7, 140.4], "iao_charge": 1.11, "iao_charge_in_the_clean_stack": 1.05}, {"atom": "O258", "bonds_angstrom": {"Zn41": 1.922, "Zn50": 1.961, "In23": 2.036}, "bond_angles_degrees": [103.0, 107.2, 125.6], "iao_charge": -1.12, "iao_charge_in_the_clean_stack": -1.04}, {"atom": "Ga10", "bonds_angstrom": {"O132": 1.822, "O81": 1.887, "O263": 1.935, "O129": 1.97, "O74": 2.19}, "iao_charge": 1.03, "iao_charge_in_the_clean_stack": 1.02}, {"atom": "O104", "bonds_angstrom": {"Ga29": 1.891, "Zn43": 1.962, "In38": 2.08}, "bond_angles_degrees": [97.1, 112.4, 146.0], "iao_charge": -0.95, "iao_charge_in_the_clean_stack": -0.96}, {"atom": "Ga24", "bonds_angstrom": {"O231": 1.869, "O263": 1.883, "O195": 1.906, "O110": 1.996, "O91": 2.141}, "iao_charge": 1.1, "iao_charge_in_the_clean_stack": 1.06}], "new_bonds_angstrom": {"Ga3–O226": 1.92, "Ga7–O117": 1.9, "Ga10–O74": 2.19, "Ga24–O110": 2.0, "Ga25–O70": 1.89, "Ga25–O130": 1.94, "Ga25–Ga271": 2.43, "Ga29–O104": 1.89, "Ga29–O261": 2.07, "In31–O75": 2.19, "In31–O90": 2.22, "In36–O64": 2.25, "In38–O138": 2.47, "In40–O246": 2.25, "Zn42–O248": 2.09, "Zn48–O135": 2.18, "Zn53–O117": 2.19, "Zn56–O224": 1.93, "Zn56–O241": 2.03, "O122–Ga271": 1.9, "Al150–O236": 2.22, "Al168–O250": 2.22, "Al170–O222": 2.16, "O225–Ga271": 1.9, "O229–Ga271": 1.98}, "broken_bonds_angstrom": {"Ga3–O246": 3.14, "Ga6–O258": 2.83, "Ga10–O104": 2.58, "Ga24–O132": 3.25, "Ga25–O117": 2.39, "Ga25–O122": 3.84, "Ga25–O225": 3.23, "Ga25–O229": 3.93, "Ga29–O64": 2.64, "In31–O70": 3.51, "In31–O106": 2.94, "In31–O117": 4.78, "Ga32–O135": 3.28, "In33–O224": 3.88, "In36–O70": 3.37, "In38–O110": 3.36, "In40–O130": 3.06, "Zn42–O256": 3.07, "Zn56–O90": 3.01, "Zn56–O206": 3.3, "Al146–O213": 2.74, "Al153–O226": 3.2, "Al165–O222": 2.64, "Al172–O240": 2.49, "Al180–O260": 2.91}, "largest_move_of_a_host_atom_angstrom": {"within 5 Å": 2.11, "beyond": 1.82}, "localised_orbitals": [{"eV": 0.92, "spin": "both", "filling": 1.0, "share_on_the_near_atoms": 0.85, "largest_shares": {"Ga271": 0.25, "Ga25": 0.21, "O106": 0.11, "O225": 0.08}}], "included_correction_for_periodic_images_eV": 0.1, "near_atoms_angstrom": {"Ga271": [0.0, 0.0, 0.0], "O122": [-1.39, -0.38, 1.24], "O225": [0.6, -1.75, -0.42], "O229": [1.03, 1.02, 1.35], "Ga25": [-0.36, 0.68, -2.31], "O134": [-0.21, 2.97, -0.24], "O204": [2.44, 1.68, -0.84], "Al183": [-1.39, 0.5, 2.79], "Al146": [0.82, -2.93, 0.85], "Al178": [-3.05, -0.65, 0.68], "Al171": [0.31, 2.77, 1.57], "O264": [-2.83, -1.2, -0.95], "O106": [-1.86, 1.77, -2.0], "Ga8": [2.67, 0.26, -1.92], "O117": [1.46, -0.75, -2.86], "Al172": [2.74, 1.59, 0.99], "Ga7": [0.73, -2.4, -2.26], "Zn43": [-3.03, -0.36, -4.04], "O138": [-3.3, -3.84, -2.64], "O74": [4.48, -2.03, -3.87], "O246": [4.33, 3.61, -2.79], "Ga18": [4.36, 2.25, -4.0], "In40": [2.51, 4.52, -3.75], "O104": [-3.5, -1.96, -5.08], "Zn47": [5.42, 3.49, -1.27], "O268": [4.88, -4.17, -1.94], "O75": [-2.33, 3.2, -5.5], "O226": [-4.78, 5.36, -0.49], "Ga3": [-4.58, -5.1, -2.33], "O81": [3.21, -2.17, -6.16], "In38": [-3.66, -4.03, -5.07], "O129": [4.57, -0.07, -5.89], "Ga29": [-3.06, -1.27, -6.78], "O85": [-5.18, 2.43, -5.11], "Ga6": [-4.07, 3.9, -5.25], "O266": [-4.37, 5.16, -3.94], "Ga10": [5.08, -1.97, -5.97], "O110": [-2.63, -2.65, -7.96], "O132": [-5.45, -3.73, -6.02], "Zn41": [4.12, -5.0, -6.33], "O263": [-4.86, -1.47, -7.51], "O224": [-3.63, 5.26, -6.46], "O258": [4.87, 4.41, -7.13], "In23": [3.89, 3.13, -8.36], "Ga24": [-4.39, -2.66, -8.9], "Zn50": [-4.59, 5.11, -8.12], "O91": [4.65, -2.73, -9.76], "O195": [-4.33, -4.48, -9.43], "O231": [-3.98, -1.82, -10.52]}}, "higher_forms_without_the_electronic_search": {"r²SCAN": [{"eV_higher": 0.19, "net_spin_moment_mu_B": 0, "new_bonds_angstrom": {"Ga7–O117": 1.98, "Ga24–O110": 2.2, "Ga25–O70": 1.95, "Ga25–O130": 1.95, "Ga25–Ga271": 2.4, "Ga29–O104": 2.16, "Ga29–O261": 2.11, "In31–O75": 2.15, "In36–O64": 2.34, "Zn56–O224": 2.09, "Zn56–O241": 2.1, "O98–Al182": 2.18, "O122–Ga271": 1.89, "Al168–O250": 2.15, "O225–Ga271": 1.92, "O229–Ga271": 1.97}, "broken_bonds_angstrom": {"Ga25–O122": 3.79, "Ga25–O225": 3.1, "Ga25–O229": 3.87, "In31–O70": 2.84, "In31–O117": 4.39, "In33–O224": 3.09, "In36–O70": 3.22, "In40–O130": 3.23, "Zn56–O206": 2.84, "O82–Al149": 2.62, "Al146–O213": 2.77, "Al153–O226": 2.82, "Al172–O240": 2.36, "Al180–O230": 2.77, "Al180–O260": 3.0}}, {"eV_higher": 1.4, "net_spin_moment_mu_B": 0, "new_bonds_angstrom": {"Ga3–O103": 2.17, "Ga25–O70": 1.91, "Ga25–O264": 2.15, "Ga25–Ga271": 2.51, "In36–O64": 2.39, "Ga39–O117": 2.06, "O122–Ga271": 2.01, "Al188–O229": 2.11, "O229–Ga271": 1.89}, "broken_bonds_angstrom": {"Ga25–O122": 3.2, "Ga25–O229": 4.38, "In31–O70": 3.33, "In36–O70": 3.79, "O106–Al179": 2.42, "Al146–O213": 2.96}}, {"eV_higher": 1.6, "net_spin_moment_mu_B": 0, "new_bonds_angstrom": {"Ga3–O103": 2.24, "Ga25–O264": 2.17, "Ga25–Ga271": 2.29, "Ga39–O117": 2.19, "O122–Ga271": 1.97, "Al188–O229": 2.02, "O229–Ga271": 1.8}, "broken_bonds_angstrom": {"Ga25–O122": 2.97, "Ga25–O229": 4.04, "Al146–O213": 2.9}}, {"eV_higher": 1.81, "net_spin_moment_mu_B": 0, "new_bonds_angstrom": {"Ga3–O103": 2.28, "Ga25–Ga271": 2.26, "O122–Al146": 2.16, "O133–Ga271": 2.07, "Al188–O229": 1.93, "O204–Ga271": 2.21, "O229–Ga271": 1.77}, "broken_bonds_angstrom": {"Ga25–O122": 2.85, "Ga25–O229": 3.72, "O82–Al171": 2.55, "O106–Al179": 2.36, "Al146–O213": 2.73}}, {"eV_higher": 2.3, "net_spin_moment_mu_B": 0, "new_bonds_angstrom": {"Ga25–O264": 2.04, "O122–Ga271": 1.99, "Al146–Ga271": 2.4, "Al150–O236": 2.19, "Al188–O229": 2.03, "O220–Ga271": 2.16, "O229–Ga271": 1.88}, "broken_bonds_angstrom": {"Ga25–O122": 2.75, "Ga25–O229": 3.99, "O106–Al179": 2.4, "Al146–O213": 2.74}}]}}], "charges_tried_and_not_held": {"r²SCAN": {"0": "an electron lay in the stack's own empty states, wholly or in part"}}, "agreement_of_the_functionals": {"formation_energies_of_one_sign": "3 of 3"}, "run_times": ["r²SCAN relaxation in our DFT code, 35 runs (270 to 271 atoms): 85 to 1,374 s each on 16 vCPUs (AMD EPYC, Intel Xeon, Intel Xeon 6975P-C, Intel Xeon Platinum 8259CL).", "search of the defect's forms with the learned potential PET-MAD, 2 runs (271 atoms): 612 to 690 s each on 16 vCPUs (AMD EPYC).", "r²SCAN single point with a search for lower states in our DFT code, 4 runs (270 to 271 atoms): 137 to 291 s each on 16 vCPUs (AMD EPYC, Intel Xeon).", "r²SCAN rough single points on the proposed forms in our DFT code, 5 runs (271 atoms): 137 to 373 s each on 16 vCPUs (AMD EPYC, Intel Xeon).", "relaxations with a learned potential, and not DFT, 6 runs (271 atoms): 10 to 33 s each on one shared H100.", "r²SCAN relaxation in our DFT code, 3 runs (270 to 271 atoms): 15 to 22 s each on one H100.", "r²SCAN single point with a search for lower states in our DFT code, 3 runs (271 atoms): 13 to 22 s each on one H100.", "HSE06 relaxation in our DFT code, 2 runs (270 to 540 atoms): 25 to 29 s each on one H200.", "HSE06 single point with a search for lower states in our DFT code (270 atoms): 588 s on 32 vCPUs (AMD EPYC).", "HSE06 relaxation in our DFT code, 6 runs (271 to 541 atoms): 19 to 152 s each on one H100.", "HSE06 single point with a search for lower states in our DFT code, 5 runs (271 atoms): 37 to 181 s each on one H100.", "HISS single point with a search for lower states in our DFT code, 3 runs (271 atoms): 51 to 80 s each on one H100.", "HISS single point with a search for lower states in our DFT code (270 atoms): 559 s on 32 vCPUs (AMD EPYC).", "TASK single point with a search for lower states in our DFT code, 3 runs (271 atoms): 14 to 18 s each on one H100.", "TASK single point with a search for lower states in our DFT code (270 atoms): 145 s on 16 vCPUs (AMD EPYC)."]}